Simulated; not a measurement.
{"formula": "KFe3(CO3)4", "space_group": "C2", "property": "magnetic ordering temperature, exchange couplings and magnons", "method": {"name": "r²SCAN+U (U = 2.5 eV on Fe) fit to collinear orders' energies, with a classical Monte Carlo", "program": "The DFT code and UppASD 6.0.2", "known_error": "On oxides and fluorides with a U it was mostly too low, and came within a quarter of the measured ordering temperature for 7 of 9 in our first test but only 1 of 11 in a second, where it gave 0.1 to 2 times the measured one, and it was far too high for a ferromagnetic iodide."}, "notes": ["These values belong to the calculated collinear order, which may well not be the real one, and another order would have others.", "The couplings are from the energies of collinear orders, with the relaxed crystal held. 22 runs were made, in cells of up to 80 atoms. The k-meshes have 24 to 45 points.", "The magnons are from linear spin-wave theory without anisotropy.", "The Curie–Weiss temperature is much rougher than an ordering temperature, and can have the wrong sign where couplings compete.", "A coupling's neighbours are the number of such pairs that an atom of its first site has, on average.", "With a U the couplings and magnons may still be too strong. Classical spins order too low, which can hide that in the temperature.", "An element's sites are numbered as they come in the structure.", "The remaining notes are on the crystal's structure and ground state.", "In our tests on oxides, the gap in r²SCAN with a U missed measured ones by 0.5 eV on average, and was about as often too wide as too narrow.", "r²SCAN+U can choose the wrong magnetic order, or give one to a crystal that really has none.", "With a U, an order of the d orbitals can distort a crystal far more than it really does."], "caution": "The crystal's structure or ground state is in some doubt; see the notes after the results.", "structure": {"cell": {"a": 7.867, "b": 9.451, "c": 6.182, "beta": 109.65}, "sites": [["K", "2a", 0, 0, 0], ["Fe", "2a", 0, 0.4395, 0], ["Fe", "4c", 0.2272, 0.7556, 0.5428], ["C", "2b", 0, 0.0239, 0.5], ["C", "2b", 0, 0.478, 0.5], ["C", "4c", 0.2231, 0.7134, 0.0449], ["O", "2b", 0, 0.6111, 0.5], ["O", "2b", 0, 0.8851, 0.5], ["O", "4c", 0.0515, 0.407, 0.352], ["O", "4c", 0.1104, 0.0864, 0.4234], ["O", "4c", 0.1848, 0.5807, 0.0069], ["O", "4c", 0.1872, 0.7833, 0.1954], ["O", "4c", 0.1932, 0.274, 0.0824]], "relaxed_in": "r²SCAN+U (U = 2.5 eV on Fe)", "starting_structure": "a calculated one from the Alexandria database"}, "values": {"neel_temperature_K": 34, "mean_field_temperature_K": 58, "curie_weiss_temperature_K": -41, "model_keeps_the_order": true, "magnon_bandwidth_meV": 6.6, "fastest_magnon_speed_km_per_s": 1.6, "slowest_magnon_speed_km_per_s": 0.27, "mean_spins_with_what_they_induce_μB": {"Fe1": 5.0, "Fe2": 4.0}, "chief_couplings": [{"pair": "Fe1–Fe2", "distance_Å": 3.4, "neighbours": 2, "spins": "opposed", "J_meV": -2.43}, {"pair": "Fe1–Fe2", "distance_Å": 4.4, "neighbours": 2, "spins": "opposed", "J_meV": 1.12}, {"pair": "Fe1–Fe2", "distance_Å": 4.85, "neighbours": 2, "spins": "parallel", "J_meV": -0.13}, {"pair": "Fe1–Fe2", "distance_Å": 4.87, "neighbours": 2, "spins": "parallel", "J_meV": -0.2}, {"pair": "Fe1–Fe2", "distance_Å": 5.84, "neighbours": 2, "spins": "parallel", "J_meV": 0.02}, {"pair": "Fe2–Fe2", "distance_Å": 3.43, "neighbours": 1, "spins": "opposed", "J_meV": -0.61}, {"pair": "Fe2–Fe2", "distance_Å": 4.5, "neighbours": 1, "spins": "opposed", "J_meV": -0.36}, {"pair": "Fe2–Fe2", "distance_Å": 5.84, "neighbours": 1, "spins": "parallel", "J_meV": -0.04}, {"pair": "Fe2–Fe2", "distance_Å": 6.15, "neighbours": 2, "spins": "opposed", "J_meV": -0.8}, {"pair": "Fe2–Fe2", "distance_Å": 6.15, "neighbours": 2, "spins": "opposed", "J_meV": -0.07}, {"pair": "Fe2–Fe2", "distance_Å": 6.18, "neighbours": 2, "spins": "opposed", "J_meV": -0.2}, {"pair": "Fe1–Fe1", "distance_Å": 6.15, "neighbours": 4, "spins": "opposed", "J_meV": -2.9}, {"pair": "Fe1–Fe1", "distance_Å": 6.18, "neighbours": 2, "spins": "opposed", "J_meV": -1.56}]}, "ground_state": {"method": "r²SCAN+U", "program": "dft", "energy_above_hull_meV_per_atom": 35, "magnetic_order": "antiferromagnetic"}, "notes_on_the_results": {"notes": ["They are fitted to E = −Σ J e·e over pairs of unit vectors, so a positive J favours parallel spins. There are 16 couplings, out to 6.5 Å, which take in those of longer bonds. Of the couplings, 3 are too small to tell from none, and taken as none. The fit misses the energies by 0.02 meV per spin, where those energies span 8.7 meV per spin.", "All of one atom's couplings add up to: Fe1 +16.7, Fe2 +4.07 meV. In such a sum each counts as positive where it favours this order. In the model, parallel spins lie 8.7 meV per spin above this order, with the structure held.", "In the model this order is stable against every small turn, so no spiral, canting or other order lies lower.", "With the same couplings, quantum spins that all had one S would have mean-field and Curie–Weiss temperatures (S + 1)/S times as large as these classical ones. But the model's moments differ in size, and if the real spins do too, no such factor holds.", "The remaining notes are on the crystal's structure and ground state.", "The crystal's relaxation began in space group R32 with 20 atoms in the primitive cell, and didn't keep that symmetry."]}, "run_times": {"this_property": ["r²SCAN+U single point, 22 runs (spin-polarised): from 29 s to 3.1 min (both of those: 40 atoms, 45 k-points) on 16 vCPUs (Intel Xeon), summing to 37 min.", "UppASD, classical Heisenberg Monte Carlo temperature scan with the model's ground state and spin waves (6 spins and 44 couplings per cell, supercells of some thousands of spins): 28 s on 16 vCPUs (AMD EPYC).", "Together these used 9.9 vCPU-hours."]}}